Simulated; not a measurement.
{"formula": "CeRuSi2", "space_group": "P2_1/m", "property": "plasma frequency and Fermi velocity", "method": {"name": "r²SCAN", "program": "The DFT code and BoltzTraP2 26.3.1", "known_error": "In our tests on 28 metals, its plasma frequencies missed the measured ones by 13% in the median and were mostly too high, most of all in the magnets Fe and FeSn, at 1.7 and 2.6 times the measured."}, "notes": ["BoltzTraP2 interpolated the bands from 4000 irreducible k-points. The sums over the Fermi surface are at 300 K, without spin–orbit coupling. The plasma frequency is Drude's, unscreened. All electrons are taken to have one mean free path λ, which isn't calculated. Correlations that make electrons heavier are left out.", "These are the figures of the magnetic order that is given, and can change much with that order.", "Where Ce's 4f states lie at the Fermi level, their correlation can make the real velocity and plasma frequency far lower.", "The remaining notes are on the crystal's structure and ground state.", "r²SCAN leaves the 4f electron of trivalent Ce at the Fermi level, which can make an insulator a metal. A partly filled 4f shell has several states in r²SCAN, and a calculation can end in one that is up to 0.1 eV per atom above the lowest.", "r²SCAN can give a metal moments that are too large, or that the real one lacks, and can choose the wrong order."], "values": {"plasma_frequency_eV": 1.81, "rms_fermi_velocity_1e5_m_per_s": 2.03, "resistivity_times_mean_free_path_1e-16_ohm_m2": 34.2, "lowest_plasma_frequency_eV": 1.63, "highest_plasma_frequency_eV": 1.98, "resistivity_times_mean_free_path_along_best_axis_1e-16_ohm_m2": 31.7, "resistivity_times_mean_free_path_along_worst_axis_1e-16_ohm_m2": 37.8}, "structure": {"cell": {"a": 4.459, "b": 4.106, "c": 8.271, "beta": 102.77}, "sites": [["Ce", "2e", 0.0929, 0.25, 0.2021], ["Ru", "2e", 0.385, 0.25, 0.6126], ["Si", "2e", 0.4632, 0.25, 0.9086], ["Si", "2e", 0.8327, 0.25, 0.506]], "relaxed_in": "r²SCAN", "starting_structure": "a calculated one from the Materials Project"}, "ground_state": {"method": "r²SCAN", "program": "dft", "energy_above_hull_meV_per_atom": 0, "magnetic_order": "antiferromagnetic"}, "notes_on_the_results": {"notes": ["The plasma frequency is 1.98 eV along b, 1.81 at 21° from the normal to the bc plane and 1.63 at 4° from [10−1], with a root mean square of 1.81. On their own k-mesh, these sums have 0.56 states per eV and atom at the Fermi level.", "The resistivity times λ is 31.7 × 10⁻¹⁶ Ω m² along b, 33.6 normal to the bc plane and 37.8 along c, with a harmonic mean of 34.2."]}, "run_times": {"this_property": ["r²SCAN single point with band energies, 18 runs (16 atoms, 300 k-points, spin-polarised): from 1.9 min (bands at 80 k-points) to 3.3 min (bands at 320 k-points) on 16 vCPUs (AMD EPYC), summing to 49 min.", "BoltzTraP2, band interpolation and Boltzmann transport, 4 runs (16 atoms, 20 bands): from 5 s (80 irreducible k-points) to 16 s (1,445 irreducible k-points) on 4 vCPUs (AMD EPYC), summing to 33 s.", "BoltzTraP2, band interpolation and Boltzmann transport (16 atoms, 20 bands, 4,000 irreducible k-points): 51 s on 32 vCPUs (AMD EPYC).", "Together these used 14 vCPU-hours."]}}